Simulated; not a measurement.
{"material": "amorphous Y₀.₈Sr₀.₂O₁.₂N₀.₁₃ on SiGe₃", "family": "amorphous insulators on silicon, germanium and other cubic channels", "design": {"channel": "SiGe3", "host": "Y", "guest": "Sr", "share": 0.2, "nitrogen": 0.1}, "what": "one periodic stack of amorphous Y₀.₈Sr₀.₂O₁.₂N₀.₁₃ and SiGe₃(001), with two interfaces", "formula": "Sr10Y40Ge64N8O74Si24", "method": "A stack is periodic, with two abrupt interfaces on SiGe₃(001), and has no native oxide, interlayer, hydrogen or fixed charge. The insulator has just enough extra anions to take the electrons of the faces' cut bonds. The channel is an unstrained, ordered cell of eight atoms, and not a random alloy. The insulator was melted and quenched between the faces by the learned potential PET-MAD, with every mass set to 25 u, under restraints that keep the channel whole, its back bonds free of anions, the anions apart and the film unpolarised. Then r²SCAN relaxed it for up to about eight steps at one k-point, with the channel's inner planes held, and lined up the two sides by the potentials at their atoms. The insulator's edges are medians over 6 cells of the glass alone, which PET-MAD quenched and r²SCAN relaxed. They are from PBE0 with 1/ε∞ of exact exchange, in one snapshot of PET-MAD's zero-point and 300 K vibrations. The channel's edges are HSE06's at r²SCAN's lattice, with the valence edge raised as spin–orbit coupling raises r²SCAN's. The code is our DFT code, but for the channel's lattice and spin–orbit shift and the glass's ε∞, which are VASP's.", "check_against_measurements": {"summary": "This method failed its check, against internal photoemission from one group on 12 channels and photoemission from seven groups on silicon. Between channels, a change in the insulator's conduction edge over the channel's valence edge was 0.68 eV off (root mean square), where 0.5 was allowed and predicting no change gives 0.70. A change of insulator was 0.69 eV off for electrons, against 0.64, and 0.87 for holes, against 0.92. Without silica, both were about twice as far off as predicting no change. Against internal photoemission, the conduction edges of insulators other than silica lay 0.5 eV too low on silicon, on average, and 0.5 eV too high on germanium. Barriers for holes were 0.7 eV too high on average, and Al₂O₃'s and HfO₂'s on silicon 0.9 to 2.3 eV too high. Nine of the alloy channels weren't compared, SiGe among them. The channel's gap, which the barrier for electrons subtracts, is unchecked, as are the density, the permittivity and the bonds.", "properties": {}}, "caveats": ["The potential feels no long-range field, and it sets where the ions near the interface end up, and so the interface's dipole. Melting eight pairs again in r²SCAN moved their mean barriers by up to 0.7 eV, and the standard errors leave that out.", "A stack has a gap if r²SCAN gives it over 0.3 eV at its one k-point. The others are averaged in, and the mean is unsound if they are the majority.", "By our own rule, a cell is partly crystallised if its cations' strongest Bragg peak is over half a perfect crystal's. Glassy ones have 0.15 to 0.4 of it, and some lie between.", "The hybrid's gaps of these glasses can miss those of real films by about 2 eV either way. Silica's is 9.9 eV against a measured 8.9 (Afanas'ev and Stesmans, 2000)."], "this_stack": {"electron_barrier_ev": 0.874, "hole_barrier_ev": 2.489, "r2scan_gap_at_one_k_point_ev": 0.111}, "mean_of_all_stacks": {"electron_barrier_ev": 1.843, "hole_barrier_ev": 1.515, "percent_with_a_gap": 50.0}, "partly_crystallised": false, "strongest_bragg_peak_of_the_cations": 0.318, "mean_atom_of_the_channel_faces": {"bonds_to_insulator_anions": 1.875, "bonds_to_insulator_cations": 0.0, "bonds_along_the_face": 0.0, "share_with_under_four_bonds": 0.125}, "largest_force_left_ev_angstrom": 0.192, "quench_ps": 13.8, "structure_from_learned_potential": {"lattice_angstrom": [[11.229, 0.0, 0.0], [0.0, 11.229, 0.0], [0.0, 0.0, 33.622]], "sites_fractional": [["Ge", 0.029, 0.0173, 0.4259], ["Ge", 0.2404, 0.2313, 0.4259], ["Ge", 0.003, 0.4806, 0.4119], ["Ge", 0.2644, 0.779, 0.4186], ["Ge", 0.4893, 0.9745, 0.4193], ["Ge", 0.7518, 0.2895, 0.4129], ["Ge", 0.5014, 0.5108, 0.4102], ["Ge", 0.7312, 0.7106, 0.4227], ["Ge", 0.3726, 0.1237, 0.3789], ["Ge", 0.3629, 0.633, 0.3744], ["Ge", 0.8706, 0.1181, 0.3826], ["Ge", 0.8774, 0.6241, 0.3755], ["Si", 0.1392, 0.3585, 0.3749], ["Si", 0.1272, 0.8887, 0.3763], ["Si", 0.6211, 0.386, 0.368], ["Si", 0.6295, 0.8634, 0.379], ["Si", 0.252, 0.0022, 0.3346], ["Si", 0.247, 0.4963, 0.3347], ["Si", 0.7489, 0.9949, 0.3379], ["Si", 0.7537, 0.5046, 0.3322], ["Ge", 0.9962, 0.2452, 0.3363], ["Ge", 0.0045, 0.7565, 0.3356], ["Ge", 0.4973, 0.2462, 0.3344], ["Ge", 0.5014, 0.7508, 0.3346], ["Ge", 0.1264, 0.1236, 0.2922], ["Ge", 0.3736, 0.3764, 0.2922], ["Ge", 0.1264, 0.6236, 0.2922], ["Ge", 0.3736, 0.8764, 0.2922], ["Ge", 0.6264, 0.1236, 0.2922], ["Ge", 0.8736, 0.3764, 0.2922], ["Ge", 0.6264, 0.6236, 0.2922], ["Ge", 0.8736, 0.8764, 0.2922], ["Ge", 0.0014, 0.9986, 0.2496], ["Ge", 0.2486, 0.2514, 0.2496], ["Ge", 0.0014, 0.4986, 0.2496], ["Ge", 0.2486, 0.7514, 0.2496], ["Ge", 0.5014, 0.9986, 0.2496], ["Ge", 0.7486, 0.2514, 0.2496], ["Ge", 0.5014, 0.4986, 0.2496], ["Ge", 0.7486, 0.7514, 0.2496], ["Ge", 0.3736, 0.1236, 0.2078], ["Ge", 0.3736, 0.6236, 0.2078], ["Ge", 0.8736, 0.1236, 0.2078], ["Ge", 0.8736, 0.6236, 0.2078], ["Si", 0.1264, 0.3764, 0.2078], ["Si", 0.1264, 0.8764, 0.2078], ["Si", 0.6264, 0.3764, 0.2078], ["Si", 0.6264, 0.8764, 0.2078], ["Si", 0.2486, 0.9986, 0.167], ["Si", 0.2486, 0.4986, 0.167], ["Si", 0.7486, 0.9986, 0.167], ["Si", 0.7486, 0.4986, 0.167], ["Ge", 0.0014, 0.2514, 0.167], ["Ge", 0.0014, 0.7514, 0.167], ["Ge", 0.5014, 0.2514, 0.167], ["Ge", 0.5014, 0.7514, 0.167], ["Ge", 0.1264, 0.1236, 0.1252], ["Ge", 0.3736, 0.3764, 0.1252], ["Ge", 0.1264, 0.6236, 0.1252], ["Ge", 0.3736, 0.8764, 0.1252], ["Ge", 0.6264, 0.1236, 0.1252], ["Ge", 0.8736, 0.3764, 0.1252], ["Ge", 0.6264, 0.6236, 0.1252], ["Ge", 0.8736, 0.8764, 0.1252], ["Ge", 0.0071, 0.9972, 0.0813], ["Ge", 0.2548, 0.2469, 0.0843], ["Ge", 0.9984, 0.5036, 0.0794], ["Ge", 0.2459, 0.7554, 0.0804], ["Ge", 0.5026, 0.9984, 0.0808], ["Ge", 0.7517, 0.2522, 0.0817], ["Ge", 0.5008, 0.5026, 0.0838], ["Ge", 0.7532, 0.7472, 0.0803], ["Ge", 0.3857, 0.1363, 0.0398], ["Ge", 0.38, 0.6297, 0.0416], ["Ge", 0.8805, 0.1248, 0.0401], ["Ge", 0.8782, 0.6306, 0.0324], ["Si", 0.1389, 0.3759, 0.0445], ["Si", 0.1345, 0.8862, 0.0355], ["Si", 0.6352, 0.3909, 0.0433], ["Si", 0.6301, 0.8747, 0.0394], ["Si", 0.2541, 0.0278, 0.9958], ["Si", 0.2766, 0.4796, 0.0045], ["Si", 0.7676, 0.9827, 0.0001], ["Si", 0.7258, 0.5211, 0.9936], ["Ge", 0.0457, 0.2313, 0.0023], ["Ge", 0.9797, 0.7949, 0.9907], ["Ge", 0.5056, 0.2853, 0.0005], ["Ge", 0.5304, 0.7246, 0.9965], ["Sr", 0.509, 0.1113, 0.9337], ["O", 0.982, 0.7199, 0.5368], ["Y", 0.7984, 0.2411, 0.954], ["O", 0.5726, 0.5971, 0.6198], ["Sr", 0.0581, 0.5638, 0.5769], ["O", 0.1881, 0.9297, 0.8844], ["O", 0.0478, 0.7676, 0.9448], ["O", 0.7279, 0.98, 0.5318], ["O", 0.0389, 0.5317, 0.8811], ["O", 0.685, 0.315, 0.4613], ["O", 0.3735, 0.7532, 0.6142], ["Y", 0.9063, 0.8531, 0.8107], ["O", 0.3898, 0.9536, 0.5317], ["Y", 0.4486, 0.2778, 0.5726], ["O", 0.0278, 0.0082, 0.794], ["O", 0.3783, 0.8744, 0.4402], ["O", 0.1494, 0.5442, 0.7141], ["Y", 0.5786, 0.3387, 0.8589], ["Y", 0.9265, 0.0226, 0.5296], ["O", 0.8332, 0.7542, 0.8754], ["O", 0.0939, 0.7773, 0.8216], ["Y", 0.36, 0.2292, 0.6705], ["O", 0.8658, 0.5385, 0.6052], ["N", 0.1441, 0.1118, 0.4466], ["Y", 0.78, 0.9219, 0.9078], ["N", 0.2815, 0.3822, 0.6295], ["Sr", 0.9252, 0.9541, 0.6919], ["O", 0.3944, 0.4063, 0.986], ["O", 0.2675, 0.8717, 0.7623], ["O", 0.7759, 0.4221, 0.857], ["O", 0.4532, 0.1666, 0.8619], ["O", 0.454, 0.3759, 0.8038], ["O", 0.134, 0.8203, 0.6972], ["O", 0.7331, 0.0567, 0.6639], ["O", 0.7, 0.067, 0.9672], ["O", 0.1894, 0.2862, 0.7164], ["O", 0.6575, 0.1945, 0.7341], ["O", 0.4443, 0.452, 0.4549], ["O", 0.1144, 0.0332, 0.5477], ["Sr", 0.2791, 0.6707, 0.671], ["O", 0.7684, 0.4566, 0.5278], ["N", 0.4604, 0.8471, 0.6988], ["O", 0.7072, 0.3311, 0.6315], ["Y", 0.5689, 0.0113, 0.8397], ["Y", 0.825, 0.2025, 0.8578], ["O", 0.4403, 0.3651, 0.7213], ["O", 0.9267, 0.6834, 0.7702], ["O", 0.5593, 0.5311, 0.8846], ["O", 0.6806, 0.2364, 0.9039], ["Y", 0.7295, 0.5268, 0.6499], ["O", 0.5645, 0.6777, 0.5296], ["O", 0.9815, 0.9296, 0.4679], ["O", 0.2711, 0.1356, 0.7948], ["Y", 0.7963, 0.1064, 0.7733], ["O", 0.8972, 0.0989, 0.9094], ["O", 0.4783, 0.1535, 0.6212], ["N", 0.6238, 0.6114, 0.9714], ["O", 0.9224, 0.2483, 0.8039], ["Y", 0.7476, 0.5692, 0.8985], ["O", 0.9935, 0.2993, 0.9561], ["Y", 0.0021, 0.7297, 0.476], ["Y", 0.1048, 0.3978, 0.6726], ["O", 0.4208, 0.1018, 0.7144], ["Y", 0.6798, 0.1436, 0.4952], ["Y", 0.2762, 0.4372, 0.7525], ["Sr", 0.2692, 0.41, 0.4949], ["Sr", 0.1098, 0.1973, 0.592], ["O", 0.8837, 0.3764, 0.4254], ["O", 0.3142, 0.6297, 0.7695], ["O", 0.298, 0.6804, 0.8922], ["Y", 0.4676, 0.1831, 0.7703], ["Y", 0.2846, 0.9574, 0.7034], ["O", 0.5904, 0.6339, 0.7648], ["Y", 0.7911, 0.2484, 0.6844], ["Y", 0.2505, 0.0608, 0.5055], ["O", 0.5623, 0.012, 0.4649], ["O", 0.4389, 0.7461, 0.9535], ["O", 0.5366, 0.994, 0.7757], ["Y", 0.5585, 0.8796, 0.5228], ["O", 0.658, 0.2004, 0.8172], ["O", 0.9584, 0.3117, 0.6443], ["O", 0.5819, 0.9337, 0.8998], ["Y", 0.2864, 0.2728, 0.8449], ["Y", 0.5634, 0.7818, 0.6441], ["O", 0.7983, 0.7214, 0.4699], ["N", 0.7812, 0.9078, 0.7494], ["Y", 0.4481, 0.7956, 0.7677], ["Sr", 0.9615, 0.4709, 0.8162], ["Y", 0.7579, 0.7105, 0.7376], ["O", 0.8712, 0.1768, 0.4967], ["O", 0.8702, 0.1348, 0.5837], ["Y", 0.5926, 0.441, 0.7504], ["O", 0.744, 0.4499, 0.7109], ["N", 0.2329, 0.4816, 0.618], ["Sr", 0.3911, 0.5841, 0.836], ["O", 0.2959, 0.2246, 0.5381], ["O", 0.0317, 0.513, 0.4639], ["Y", 0.8445, 0.3372, 0.5864], ["O", 0.583, 0.9046, 0.594], ["O", 0.0173, 0.3702, 0.5483], ["N", 0.143, 0.1198, 0.9805], ["N", 0.8554, 0.8893, 0.9739], ["Y", 0.4144, 0.5542, 0.9313], ["O", 0.219, 0.5228, 0.9625], ["O", 0.6154, 0.2126, 0.55], ["O", 0.4144, 0.8628, 0.8352], ["Y", 0.6759, 0.0816, 0.5995], ["Y", 0.1024, 0.7187, 0.8867], ["Y", 0.6011, 0.0021, 0.7117], ["O", 0.7809, 0.0017, 0.8406], ["Y", 0.3751, 0.8568, 0.9039], ["Y", 0.9074, 0.3683, 0.4934], ["O", 0.6196, 0.5978, 0.4364], ["Y", 0.1302, 0.4068, 0.9171], ["O", 0.3223, 0.4213, 0.8876], ["O", 0.1628, 0.3699, 0.7999], ["Y", 0.5963, 0.4893, 0.4967], ["Y", 0.1305, 0.7179, 0.7548], ["Y", 0.4409, 0.6135, 0.5759], ["Y", 0.0813, 0.1946, 0.769], ["Sr", 0.7811, 0.6685, 0.5516], ["O", 0.9256, 0.1519, 0.7243], ["O", 0.3274, 0.9895, 0.9555], ["O", 0.2388, 0.0808, 0.6524], ["O", 0.7802, 0.4464, 0.9552], ["Sr", 0.3549, 0.9683, 0.6007], ["O", 0.1425, 0.2297, 0.8852], ["O", 0.1914, 0.7213, 0.4597], ["O", 0.4469, 0.4502, 0.5398], ["Y", 0.2111, 0.9489, 0.8182], ["O", 0.7322, 0.718, 0.6736], ["Y", 0.0925, 0.074, 0.9172]]}, "structure_after_r2scan": {"lattice_angstrom": [[11.229, 0.0, 0.0], [0.0, 11.229, 0.0], [0.0, 0.0, 33.622]], "sites_fractional": [["Ge", 0.0231, 0.0174, 0.4254], ["Ge", 0.2358, 0.231, 0.4256], ["Ge", 0.9974, 0.48, 0.4123], ["Ge", 0.2603, 0.7747, 0.419], ["Ge", 0.4811, 0.9724, 0.4177], ["Ge", 0.749, 0.2903, 0.412], ["Ge", 0.4994, 0.5117, 0.4083], ["Ge", 0.7275, 0.7111, 0.4215], ["Ge", 0.3676, 0.1234, 0.3787], ["Ge", 0.359, 0.6323, 0.3738], ["Ge", 0.8657, 0.1171, 0.3828], ["Ge", 0.8747, 0.6237, 0.3753], ["Si", 0.1363, 0.3602, 0.3757], ["Si", 0.1252, 0.8879, 0.377], ["Si", 0.619, 0.385, 0.3674], ["Si", 0.6256, 0.8645, 0.3788], ["Si", 0.2505, 0.0009, 0.3344], ["Si", 0.2448, 0.4945, 0.3342], ["Si", 0.7471, 0.9943, 0.3372], ["Si", 0.7524, 0.5032, 0.3316], ["Ge", 0.9948, 0.2458, 0.3366], ["Ge", 0.0043, 0.7559, 0.3354], ["Ge", 0.4955, 0.2441, 0.3339], ["Ge", 0.4999, 0.7498, 0.3342], ["Ge", 0.1264, 0.1236, 0.2922], ["Ge", 0.3736, 0.3764, 0.2922], ["Ge", 0.1264, 0.6236, 0.2922], ["Ge", 0.3736, 0.8764, 0.2922], ["Ge", 0.6264, 0.1236, 0.2922], ["Ge", 0.8736, 0.3764, 0.2922], ["Ge", 0.6264, 0.6236, 0.2922], ["Ge", 0.8736, 0.8764, 0.2922], ["Ge", 0.0014, 0.9986, 0.2496], ["Ge", 0.2486, 0.2514, 0.2496], ["Ge", 0.0014, 0.4986, 0.2496], ["Ge", 0.2486, 0.7514, 0.2496], ["Ge", 0.5014, 0.9986, 0.2496], ["Ge", 0.7486, 0.2514, 0.2496], ["Ge", 0.5014, 0.4986, 0.2496], ["Ge", 0.7486, 0.7514, 0.2496], ["Ge", 0.3736, 0.1236, 0.2078], ["Ge", 0.3736, 0.6236, 0.2078], ["Ge", 0.8736, 0.1236, 0.2078], ["Ge", 0.8736, 0.6236, 0.2078], ["Si", 0.1264, 0.3764, 0.2078], ["Si", 0.1264, 0.8764, 0.2078], ["Si", 0.6264, 0.3764, 0.2078], ["Si", 0.6264, 0.8764, 0.2078], ["Si", 0.2486, 0.9986, 0.167], ["Si", 0.2486, 0.4986, 0.167], ["Si", 0.7486, 0.9986, 0.167], ["Si", 0.7486, 0.4986, 0.167], ["Ge", 0.0014, 0.2514, 0.167], ["Ge", 0.0014, 0.7514, 0.167], ["Ge", 0.5014, 0.2514, 0.167], ["Ge", 0.5014, 0.7514, 0.167], ["Ge", 0.1264, 0.1236, 0.1252], ["Ge", 0.3736, 0.3764, 0.1252], ["Ge", 0.1264, 0.6236, 0.1252], ["Ge", 0.3736, 0.8764, 0.1252], ["Ge", 0.6264, 0.1236, 0.1252], ["Ge", 0.8736, 0.3764, 0.1252], ["Ge", 0.6264, 0.6236, 0.1252], ["Ge", 0.8736, 0.8764, 0.1252], ["Ge", 0.0055, 0.9972, 0.0815], ["Ge", 0.2545, 0.2451, 0.0845], ["Ge", 0.9975, 0.5029, 0.0803], ["Ge", 0.2455, 0.7544, 0.0805], ["Ge", 0.5022, 0.997, 0.081], ["Ge", 0.7501, 0.252, 0.0824], ["Ge", 0.4986, 0.5038, 0.0844], ["Ge", 0.752, 0.7452, 0.0805], ["Ge", 0.3815, 0.1306, 0.0395], ["Ge", 0.3741, 0.6244, 0.0405], ["Ge", 0.8728, 0.1206, 0.0401], ["Ge", 0.8735, 0.6244, 0.0328], ["Si", 0.1315, 0.3703, 0.0452], ["Si", 0.1297, 0.8825, 0.0358], ["Si", 0.6281, 0.387, 0.0445], ["Si", 0.6256, 0.8691, 0.0391], ["Si", 0.2441, 0.0247, 0.9965], ["Si", 0.271, 0.4687, 0.0056], ["Si", 0.764, 0.9746, 1.0], ["Si", 0.7189, 0.5139, 0.9957], ["Ge", 0.036, 0.2268, 0.0031], ["Ge", 0.9747, 0.7878, 0.9926], ["Ge", 0.5038, 0.2792, 0.0012], ["Ge", 0.525, 0.7171, 0.9951], ["Sr", 0.496, 0.1001, 0.9356], ["O", 0.9676, 0.7216, 0.5368], ["Y", 0.7831, 0.2316, 0.9543], ["O", 0.5553, 0.6049, 0.615], ["Sr", 0.0338, 0.5638, 0.5771], ["O", 0.1642, 0.9262, 0.8852], ["O", 0.0433, 0.7438, 0.9482], ["O", 0.7065, 0.9864, 0.5314], ["O", 0.0199, 0.5261, 0.8819], ["O", 0.6802, 0.3207, 0.4601], ["O", 0.349, 0.7536, 0.613], ["Y", 0.8915, 0.8526, 0.8121], ["O", 0.37, 0.9661, 0.5312], ["Y", 0.4294, 0.287, 0.5715], ["O", 0.0097, 0.0068, 0.7931], ["O", 0.3788, 0.8658, 0.4399], ["O", 0.1248, 0.5449, 0.7146], ["Y", 0.5564, 0.3296, 0.8593], ["Y", 0.9068, 0.0248, 0.5288], ["O", 0.8483, 0.7694, 0.8744], ["O", 0.0776, 0.7761, 0.8207], ["Y", 0.3378, 0.2306, 0.6712], ["O", 0.8408, 0.5414, 0.6043], ["N", 0.1329, 0.1164, 0.4468], ["Y", 0.7686, 0.9227, 0.9084], ["N", 0.2457, 0.3808, 0.629], ["Sr", 0.9004, 0.9616, 0.6911], ["O", 0.3879, 0.397, 0.9861], ["O", 0.2455, 0.8718, 0.7621], ["O", 0.7579, 0.4109, 0.8603], ["O", 0.4313, 0.1616, 0.8604], ["O", 0.4332, 0.3719, 0.8008], ["O", 0.1136, 0.8218, 0.6964], ["O", 0.7064, 0.0607, 0.6625], ["O", 0.6925, 0.0538, 0.9662], ["O", 0.1664, 0.2862, 0.717], ["O", 0.6303, 0.1949, 0.7344], ["O", 0.4379, 0.4537, 0.4528], ["O", 0.0932, 0.0399, 0.5484], ["Sr", 0.255, 0.6749, 0.6707], ["O", 0.7519, 0.4603, 0.5271], ["N", 0.4333, 0.8482, 0.6978], ["O", 0.6792, 0.3337, 0.6299], ["Y", 0.5511, 0.0054, 0.8404], ["Y", 0.8057, 0.1991, 0.8581], ["O", 0.4108, 0.3862, 0.7145], ["O", 0.9041, 0.6921, 0.7689], ["O", 0.5406, 0.5208, 0.8854], ["O", 0.6601, 0.226, 0.904], ["Y", 0.7041, 0.529, 0.6484], ["O", 0.5501, 0.6882, 0.5258], ["O", 0.9752, 0.931, 0.4681], ["O", 0.2482, 0.1332, 0.7949], ["Y", 0.7726, 0.1073, 0.7732], ["O", 0.8806, 0.0972, 0.9093], ["O", 0.4518, 0.1603, 0.62], ["N", 0.6232, 0.6066, 0.9713], ["O", 0.9009, 0.2473, 0.8039], ["Y", 0.7243, 0.5511, 0.9035], ["O", 0.979, 0.2899, 0.9565], ["Y", 0.9957, 0.7312, 0.4759], ["Y", 0.0753, 0.3973, 0.6746], ["O", 0.3974, 0.1063, 0.7151], ["Y", 0.6631, 0.1506, 0.4939], ["Y", 0.2527, 0.438, 0.7523], ["Sr", 0.2571, 0.4245, 0.4897], ["Sr", 0.0779, 0.1978, 0.5938], ["O", 0.8834, 0.3705, 0.4252], ["O", 0.2912, 0.6292, 0.7698], ["O", 0.2758, 0.6747, 0.893], ["Y", 0.4464, 0.1755, 0.7731], ["Y", 0.2612, 0.9602, 0.7041], ["O", 0.5683, 0.6365, 0.7637], ["Y", 0.7623, 0.2517, 0.6838], ["Y", 0.2298, 0.0757, 0.5064], ["O", 0.5497, 0.0164, 0.4637], ["O", 0.4336, 0.7381, 0.9515], ["O", 0.5108, 0.9896, 0.7763], ["Y", 0.5366, 0.8896, 0.5194], ["O", 0.6361, 0.1956, 0.8174], ["O", 0.9293, 0.3161, 0.6446], ["O", 0.5684, 0.9273, 0.8991], ["Y", 0.2628, 0.2702, 0.845], ["Y", 0.5391, 0.7849, 0.6429], ["O", 0.7943, 0.7219, 0.4688], ["N", 0.7508, 0.9146, 0.7457], ["Y", 0.4241, 0.7945, 0.7677], ["Sr", 0.9415, 0.4651, 0.8185], ["Y", 0.734, 0.7177, 0.737], ["O", 0.8549, 0.1804, 0.4972], ["O", 0.8487, 0.1366, 0.5835], ["Y", 0.5625, 0.4441, 0.7477], ["O", 0.7154, 0.4454, 0.7089], ["N", 0.204, 0.4807, 0.6209], ["Sr", 0.3672, 0.5822, 0.8368], ["O", 0.2746, 0.2387, 0.5384], ["O", 0.0238, 0.5123, 0.4648], ["Y", 0.817, 0.34, 0.5849], ["O", 0.5579, 0.9084, 0.5932], ["O", 0.9928, 0.3712, 0.5504], ["N", 0.1362, 0.1192, 0.9805], ["N", 0.8558, 0.8861, 0.9732], ["Y", 0.3925, 0.5487, 0.9317], ["O", 0.2102, 0.5098, 0.9636], ["O", 0.5952, 0.2194, 0.5487], ["O", 0.3917, 0.8569, 0.8357], ["Y", 0.6524, 0.0846, 0.5979], ["Y", 0.072, 0.7171, 0.8873], ["Y", 0.5783, 0.0034, 0.7115], ["O", 0.7625, 0.0012, 0.8397], ["Y", 0.3529, 0.849, 0.9047], ["Y", 0.8928, 0.3707, 0.4932], ["O", 0.6149, 0.5992, 0.4353], ["Y", 0.1114, 0.4031, 0.9187], ["O", 0.3038, 0.4171, 0.8868], ["O", 0.1412, 0.368, 0.8002], ["Y", 0.5829, 0.495, 0.495], ["Y", 0.1079, 0.7194, 0.7549], ["Y", 0.4254, 0.6286, 0.571], ["Y", 0.0595, 0.193, 0.7696], ["Sr", 0.7634, 0.6736, 0.5497], ["O", 0.901, 0.1564, 0.7238], ["O", 0.3134, 0.9814, 0.9559], ["O", 0.2158, 0.0853, 0.6527], ["O", 0.7694, 0.4357, 0.9569], ["Sr", 0.3319, 0.9723, 0.6001], ["O", 0.1218, 0.2276, 0.8855], ["O", 0.1879, 0.7142, 0.4604], ["O", 0.4291, 0.461, 0.5384], ["Y", 0.192, 0.9461, 0.819], ["O", 0.7038, 0.7168, 0.6731], ["Y", 0.075, 0.0724, 0.9188]]}, "definitions": "The barrier for holes is the channel's valence edge less the insulator's, and that for electrons is the insulator's conduction edge less the channel's. By our own rule, the glass's valence edge passes over one filled level for every 20 anions, which in oxides usually puts it 0.2 to 0.7 eV under the highest, and with nitrogen can put it further. Its conduction edge passes over up to as many empty levels that are spread over fewer than ten atoms.", "run_times": ["r²SCAN and HSE06 on the channel's crystal in our DFT code (8 atoms): 227 s on 16 vCPUs (AMD EPYC).", "melt, quench and vibrations of the glass with PET-MAD, 6 runs (105 atoms): 1,587 to 2,153 s each on 4 vCPUs (AMD EPYC).", "r²SCAN relaxation of the glass in our DFT code, 6 runs (105 atoms): 114 to 481 s each on 16 vCPUs (AMD EPYC, Intel Xeon).", "levels of the glass in our DFT code, once with HSE06 and twice with dielectric-dependent PBE0, 6 runs (105 atoms): 226 to 676 s each on 16 vCPUs (AMD EPYC, Intel Xeon).", "melt and quench of the insulator on the channel with PET-MAD, 10 runs (220 atoms): 1,095 to 3,314 s each on 16 vCPUs (AMD EPYC).", "r²SCAN relaxation of the stack in our DFT code, 10 runs (220 atoms): 215 to 491 s each on 16 vCPUs (AMD EPYC, Intel Xeon)."]}